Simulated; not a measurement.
{"formula": "MgCuAu3", "space_group": "C2/c", "property": "optical response and colour of a metal", "method": {"name": "r²SCAN", "program": "dft", "known_error": "In our tests on 21 metals, its reflectance near 633 nm missed the measured one by 4 percentage points in the median, but by 19 to 28 in copper, TiN and AuAl₂, and in an earlier test by 38 in VN."}, "notes": ["The spectrum is that of independent particles, without local fields or spin–orbit coupling. The free electrons' damping isn't calculated, but taken as 0.1 eV. The transitions between bands are smeared by 0.1 eV, and their lifetimes, which would smooth peaks and dips, are left out.", "A reflectance is a flat surface's at normal incidence, and the colour is that of its mirror reflection in daylight. They and ε are means over polarisations. The film is free-standing and has that mean ε, and the sunlight is AM1.5G. The sphere is far smaller than the wavelength, and a value for a range is a mean over photon energy.", "r²SCAN puts the filled d bands of Cu and Au too high, so any transitions from them begin too low, in a true metal by some tenths of an eV.", "The lowest plasmon is taken as the first energy at which ε₁ rises through zero with an ε₂ under 2, or under 5 if that zero is sharp."], "values": {"unscreened_plasma_energy_of_free_electrons_eV": 7.54, "least_unscreened_plasma_energy_over_polarisations_eV": 7.15, "polarisation_of_plasmon_and_onset": "in the direction in which the crystal conducts best", "lowest_plasmon_eV": null, "interband_onset_eV": null, "reflectance_percent": {"450 nm": 57, "550 nm": 68, "633 nm": 83, "650 nm": 84}, "permittivity_at_633_nm": {"ε1": -14, "ε2": 6.1}, "interband_ε2": {"0.5 eV": 95, "0.75 eV": 36, "1 eV": 25, "1.25 eV": 16, "1.5 eV": 9.8, "2 eV": 5.3, "3 eV": 7.1, "5 eV": 4.9}, "plasmonic_quality_−ε1/ε2_at_633_nm": 2.4, "colour_CIELAB": {"L*": 87, "a*": 6, "b*": 11, "C*": 13}, "sunlight_absorbed_by_an_opaque_piece_percent": 21, "daylight_through_a_10_nm_film_percent": 44, "width_of_hyperbolic_range_eV": 0.0, "absorption_of_a_small_sphere_in_water_um2_per_um3": {"400 to 700 nm": 26, "700 to 1350 nm": 1.7}, "mean_interband_ε2_from_800_to_2500_nm": 30}, "structure": {"cell": {"a": 4.737, "b": 14.815, "c": 4.733, "beta": 102.84}, "sites": [["Mg", "4e", 0, 0.1522, 0.25], ["Cu", "4e", 0, 0.3529, 0.25], ["Au", "4e", 0, 0.5555, 0.25], ["Au", "4e", 0, 0.7492, 0.25], ["Au", "4e", 0, 0.9425, 0.25]], "relaxed_in": "r²SCAN", "starting_structure": "a calculated one from the Alexandria database"}, "ground_state": {"method": "r²SCAN", "program": "dft", "energy_above_hull_meV_per_atom": 41, "magnetic_order": "none"}, "notes_on_the_results": {"notes": ["The free electrons' plasma energy is 7.54 eV (8.1 at 49° from c, 7.4 at 36° from a and 7.2 along b). The plasmon is given for light polarised in the direction in which the crystal conducts best. That polarisation's ε₁ first rises through zero at 6.29 eV, but with an ε₂ of 3.5 that is too damped to count as a plasmon. With such a loss a zero counts only if its width is under a fifth of its energy, and this one's width is 5.13 eV. That polarisation has no plasmon up to 22 eV.", "Up to 8 eV, the mean ε₂ of the transitions between bands has a local peak of 7.9 at 2.7 eV. For light polarised in the direction in which the crystal conducts best, the ε₂ of the transitions between bands is already over 1 at 0.3 eV, the lowest energy that is looked at, so no onset is given.", "At 633 nm, depending on the polarisation, the reflectance runs from 78 to 88%, a contrast of 9 points by the unrounded values.", "The absorption of a small sphere of it in water has no strong, clear peak between 0.5 and 5 eV, but rises to 85 μm² per μm³ by 5 eV. The sphere's plasmon needs ε₁ near −3.5 and a small ε₂.", "From 5.94 eV to 7.15 eV, ε₁ is negative for one polarisation and positive for another, and that is the widest of several such stretches. But to count as hyperbolic it has to be larger in size than ε₂ in both, and no such range is 0.05 eV wide. Within that stretch it comes nearest at 6.68 eV, where ε is −0.35 + 3.6i along b and 0.29 + 3.7i at 47° from a."]}, "run_times": {"this_property": ["r²SCAN single point with independent-particle optics (10 atoms, 450 k-points, 139 bands, k·p interpolation between the k-points): 57 s on 16 vCPUs (AMD EPYC)."]}}